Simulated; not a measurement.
{"formula": "Na2AuInI6", "space_group": "R3", "property": "orbital make-up of the electronic states", "method": {"name": "r²SCAN+rVV10, with Löwdin's projections of the states", "program": "our DFT code", "known_error": "In our tests on 61 crystals, our DFT code and VASP agreed within 0.05 eV on a centre and 1 point on a share nine times in ten, but another choice of orbitals often changes a share by 10 to 60% of itself, and typically moves a centre by 0.1 eV, or by 0.3 for an early metal's d and 0.7 for a metal's p."}, "notes": ["Our DFT code projects the states on free atoms' orbitals, made orthogonal by Löwdin's method, and our own script averages over energy, so counts and shares are approximate.", "A shell's centre is the mean energy of the middle 80% of its filled states, over all its element's atoms, and its marks are the means around their 10% and 90% points. Its count includes its share of the bonds, so a formally empty shell has one too.", "Energies are from the valence-band top, and states are counted down to −12 eV, or −17 for In 5s, In 5p and I 5p. A shell may have gaps between its marks, so its centre is a mean and needn't be a level. Weight in a distant band can pull a mark far out, and the centre too.", "The shares of the highest filled and the lowest empty state are means over any states that are degenerate with them. Those within 0.3 eV can differ, since a flatter band nearby can outweigh that state.", "The rest of the states lies in shells that aren't named, such as most elements' outer s, or in no orbital, as between the atoms. Most metals' empty p shells aren't projected on, so their neighbours' counts and shares take in part of that weight.", "These states are calculated without spin–orbit coupling, which would split Au 5d, I 5p and In 5p.", "The remaining notes are on the crystal's structure and ground state.", "In our tests on compounds of Rh, Ir, Pd, Pt or Au with oxygen or a halogen, the gap in r²SCAN+rVV10 was typically 30 to 50% narrower than HSE06's, which may itself be too wide.", "With spin–orbit coupling a gap in r²SCAN+rVV10 is usually too narrow, so it needn't be nearer the real one than the gap without."], "values": {"filled_shells": {"Au 5d": {"electrons_per_atom": 9.8, "centre_eV": -2.36, "lower_mark_eV": -3.8, "upper_mark_eV": -0.6}, "In 5s": {"electrons_per_atom": 1.1, "centre_eV": -5.76, "lower_mark_eV": -11.2, "upper_mark_eV": -3.9}, "In 5p": {"electrons_per_atom": 1.7, "centre_eV": null, "lower_mark_eV": null, "upper_mark_eV": -1.8}, "I 5p": {"electrons_per_atom": 5.4, "centre_eV": -1.79, "lower_mark_eV": -3.8, "upper_mark_eV": -0.6}}, "shares_within_0.3_eV_of_the_valence_band_top_percent": {"I 5p": 68, "Au 5d": 29, "the rest": 3}, "shares_within_0.3_eV_of_the_conduction_band_bottom_percent": {"I 5p": 46, "In 5s": 39, "In 5p": 2, "Au 5d": 1, "the rest": 12}, "shares_of_the_highest_filled_state_percent": {"I 5p": 70, "Au 5d": 28, "the rest": 2}, "shares_of_the_lowest_empty_state_percent": {"I 5p": 40, "In 5s": 38, "In 5p": 2, "Au 5d": 1, "the rest": 19}}, "structure": {"cell": {"a": 7.744, "c": 20.744}, "sites": [["Na", "3a", 0, 0, 0], ["Na", "3a", 0, 0, 0.4789], ["Au", "3a", 0, 0, 0.2164], ["In", "3a", 0, 0, 0.7946], ["I", "9b", 0.0041, 0.7006, 0.8889], ["I", "9b", 0.0383, 0.3382, 0.3882]], "relaxed_in": "r²SCAN+rVV10", "starting_structure": "a calculated one from the Alexandria database"}, "ground_state": {"method": "r²SCAN+rVV10", "program": "our DFT code", "energy_above_hull_meV_per_atom": 55, "magnetic_order": "none"}, "notes_on_the_results": {"notes": ["Part of In 5p lies far down, among the s bands, which pull its lower mark down to −12.2 eV, and can pull its centre too, which comes out at −5.37 eV, so neither is given as a value."]}, "run_times": {"this_property": ["Our DFT code, r²SCAN+rVV10 single point with density of states (10 atoms, 4×4×4 k-mesh, 9×9×9 k-mesh for the density of states): 40 s on 16 vCPUs (Intel Xeon)."]}}